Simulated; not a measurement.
{"formula": "Pb4TiO6", "space_group": "Cc", "property": "second-order optical susceptibility", "method": {"name": "r²SCAN perturbation theory to third order, for the electrons at low frequency with the ions held", "program": "The DFT code, with our own scripts for the figures over directions", "known_error": "In our tests on 17 crystals with gaps over 1.5 eV in r²SCAN, a main entry was typically 15% from the one measured with infrared light and at worst 3 times it, in NaNO₂, and small entries were far rougher."}, "notes": ["The response has local fields but no excitons, and keeps r²SCAN's own gap, which is about 2.8 eV on its k-mesh, though a mesh can miss the band edges.", "d is half of χ⁽²⁾, in Voigt's notation with x along a, y along b and z normal to both. Symmetry, and Kleinman's at low frequency, gives the entries that aren't listed, and all change sign in the inverted crystal.", "A powder's d is Kurtz and Perry's root mean square over orientations, which ignores phase matching. The largest d is a size, without its sign.", "Where a cation has a lone pair, as Pb, Bi and Sn can, r²SCAN can greatly overstate the polar distortion, as it did in PbTiO₃ and Sn₂P₂S₆.", "The tests that give the known error had no compound of Pb.", "The values leave out spin–orbit coupling.", "The remaining notes are on the crystal's structure and ground state.", "The gap in r²SCAN is typically 20 to 30% too narrow, by our tests.", "With spin–orbit coupling a gap in r²SCAN is usually too narrow, so it needn't be nearer the real one than the gap without."], "values": {"powder_d_pm_per_V": 6.56, "largest_d_with_pump_and_harmonic_polarised_alike_pm_per_V": 14.3, "light_polarised_for_that_d": "at θ = 25° from z and φ = 0° from x", "d_pm_per_V": {"d33": -8.91, "d11": 6.95, "d13": -6.87, "d12": -2.55, "d31": -2.21, "d32": 1.96}, "refractive_indices_for_light_polarised": {"along b": 2.191, "at θ = 55° from z and φ = 180° from x": 2.277, "at θ = 35° from z and φ = 0° from x": 2.298}, "miller_ratio_pm_per_V": 0.096}, "structure": {"cell": {"a": 10.352, "b": 6.682, "c": 12.624, "beta": 106.59}, "sites": [["Pb", "4a", 0, 0.1479, 0], ["Pb", "4a", 0.0874, 0.3213, 0.3083], ["Pb", "4a", 0.2332, 0.2401, 0.6434], ["Pb", "4a", 0.3548, 0.1633, 0.9696], ["Ti", "4a", 0.3621, 0.2651, 0.2277], ["O", "4a", 0.0042, 0.3694, 0.8143], ["O", "4a", 0.073, 0.2791, 0.4838], ["O", "4a", 0.2187, 0.1066, 0.1679], ["O", "4a", 0.3084, 0.4192, 0.329], ["O", "4a", 0.3952, 0.4001, 0.1093], ["O", "4a", 0.3936, 0.1208, 0.5697]], "relaxed_in": "r²SCAN", "starting_structure": "a calculated one from the Alexandria database"}, "ground_state": {"method": "r²SCAN", "program": "dft", "energy_above_hull_meV_per_atom": 101, "magnetic_order": "none"}, "notes_on_the_results": {"notes": ["Miller's ratio is the powder's d over the cube of the mean linear susceptibility. The run bounds its own numerical error at 0.04 pm/V in an entry of d."]}, "run_times": {"this_property": ["r²SCAN DFPT Raman tensors and χ⁽²⁾ with their ground state (22 atoms, 32 k-points, further k-points of its own for the field's response): 1.9 min on 16 vCPUs (AMD EPYC)."]}}